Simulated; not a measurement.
{"formula": "LaNiCu2Al4", "space_group": "R-3m", "property": "electric field gradients and quadrupole couplings", "method": {"name": "r²SCAN", "program": "our DFT code", "known_error": "In our tests on 74 crystals, 83 quadrupole couplings of various elements lay typically 10% from the measured ones, and within 25% four times in five, though small ones can be far off."}, "notes": ["The gradients are for atoms at rest. Vzz is the tensor's principal value of largest size. A coupling is the size of eQVzz/h, for the isotope's tabulated quadrupole moment Q (Stone, IAEA, INDC(NDS)-0833, 2021). A site's number counts its element's sites in the structure's order.", "The gradient at Ni is less sure than the known error says. In our repeats of gradients over 0.3 × 10²¹ V/m² that passed our other checks, our DFT code's and VASP's sizes differed by over a quarter at 17 of 48 sites of Ni and 12 of 44 of Ir, against 4% of all others.", "At La, Ni, Al1 and Al2, a coarser mesh of k-points may change the gradient by up to a quarter, or by 0.04 × 10²¹ V/m² where it is small."], "values": {"sites": {"La": {"Vzz_1e21_V_per_m2": 1.5, "asymmetry": 0.0, "isotope": "139La", "quadrupole_coupling_size_MHz": 7.46, "highest_NQR_line_MHz": 1.6}, "Ni": {"Vzz_1e21_V_per_m2": -1.09, "asymmetry": 0.0, "isotope": "61Ni", "quadrupole_coupling_size_MHz": 4.27, "highest_NQR_line_MHz": 2.14}, "Cu": {"Vzz_1e21_V_per_m2": -0.78, "asymmetry": 0.0, "Vzz_axis": "along c (towards a neighbouring Al)", "isotope": "63Cu", "quadrupole_coupling_size_MHz": 4.13, "highest_NQR_line_MHz": 2.07}, "Al1": {"Vzz_1e21_V_per_m2": 0.94, "asymmetry": 0.0, "isotope": "27Al", "quadrupole_coupling_size_MHz": 3.33, "highest_NQR_line_MHz": 1.0}, "Al2": {"Vzz_1e21_V_per_m2": -1.49, "asymmetry": 0.0, "isotope": "27Al", "quadrupole_coupling_size_MHz": 5.3, "highest_NQR_line_MHz": 1.59}}}, "structure": {"cell": {"a": 4.129, "c": 27.255}, "sites": [["La", "3a", 0, 0, 0], ["Ni", "3b", 0, 0, 0.5], ["Cu", "6c", 0, 0, 0.2312], ["Al", "6c", 0, 0, 0.1355], ["Al", "6c", 0, 0, 0.4112]], "relaxed_in": "r²SCAN", "starting_structure": "a calculated one from the Alexandria database"}, "ground_state": {"method": "r²SCAN", "program": "our DFT code", "energy_above_hull_meV_per_atom": 101, "magnetic_order": "none"}, "notes_on_the_results": {"notes": ["By Löwdin's projections, Cu's d orbitals hold 9.70 electrons, and dxy + dx²−y² − (dxz + dyz)/2 − dz² is −0.03, with z along the axis of Vzz. These counts move charge from anions to cations, so they compare only between sites with like neighbours, and to about 0.03 electron. A positive imbalance makes Vzz more positive, but uneven p orbitals, which aren't counted, often outweigh it."]}, "run_times": {"this_property": ["Our DFT code, r²SCAN single point with electric field gradients, 2 runs (8 atoms): 8 s (1,728 k-points) and 11 s (3,267 k-points) on 16 vCPUs (AMD EPYC).", "Our DFT code, r²SCAN single point (8 atoms, 722 k-points): 25 s on 4 vCPUs (Intel Xeon).", "Together these used 6.7 vCPU-minutes."]}}